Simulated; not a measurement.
{"formula": "ScNbGe", "space_group": "P4/nmm", "property": "magnetic ground state among collinear orders", "method": {"name": "r²SCAN", "program": "dft", "known_error": "On metals with no moment on V to Ni or in an f shell in our tests, it told rightly whether a magnet has a net moment or is an antiferromagnet in 4 of 7, gave moments to 7 of 18 that have no magnetic order, and made weak magnets' moments several times too large. Its competing phases and elements may have used one too. Put on one zero, their energies agreed within 0.13 meV per atom in nine of ten, but about one magnetic run in fifty ended in another state."}, "notes": ["The moments are spins alone, and a site's is that within a sphere whose radius is about 0.4 of its atom's shortest bond.", "The polarisation is averaged over about 0.1 eV.", "r²SCAN can give a metal moments that are too large, or that the real one lacks, and can choose the wrong order."], "caution": "Some of these results are doubtful; see the notes after them.", "structure": {"origin_choice": 2, "cell": {"a": 3.91, "c": 7.463}, "sites": [["Sc", "2c", 0.25, 0.25, 0.3537], ["Nb", "2a", 0.75, 0.25, 0], ["Ge", "2c", 0.25, 0.25, 0.7371]], "relaxed_in": "r²SCAN", "starting_structure": "a calculated one from the Open Quantum Materials Database"}, "values": {"magnetic_order": "ferromagnetic", "kind_of_order_is_decided_in_this_method": true, "net_moment_μB_per_formula_unit": 0.62, "magnetisation_T": 0.13, "site_moments_μB": {"Sc": 0.27, "Nb": 0.09}, "spin_polarisation_at_fermi_level_percent": 26, "list_of_orders": [{"order": "parallel spins", "energy_meV_per_magnetic_atom": 0}, {"order": "spins opposed in all of the Sc–Sc pairs at 5.95 Å and none at 6.56 Å", "energy_meV_per_magnetic_atom": 3.0}, {"order": "spins opposed in all of the Sc–Sc pairs at 5.95 Å and half at 6.56 Å (0.2 μB on only half of the Sc)", "energy_meV_per_magnetic_atom": 15.9}, {"order": "no moments", "energy_meV_per_magnetic_atom": 35}]}, "ground_state": {"method": "r²SCAN", "program": "dft", "energy_above_hull_meV_per_atom": 0}, "notes_on_the_results": {"notes": ["By their coarse meshes of k-points, the list's energies can be several meV off.", "This is the lowest state found from ten collinear starts. The list's distances and energies, per Sc, are from rougher runs with fewer k-points, on the structure relaxed from parallel spins. With the full k-points, and relaxed only where that promised a gain, the best other state lies 4.8 meV per Sc higher."]}}